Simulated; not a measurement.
{"formula": "IrPtZnGa", "space_group": "Pmmm", "property": "optical response and colour of a metal", "method": {"name": "r²SCAN", "program": "dft", "known_error": "In our tests on 21 metals, its reflectance near 633 nm missed the measured one by 4 percentage points in the median, but by 19 to 28 in copper, TiN and AuAl₂, and in an earlier test by 38 in VN."}, "notes": ["The spectrum is that of independent particles, without local fields or spin–orbit coupling. The free electrons' damping isn't calculated, but taken as 0.1 eV. The transitions between bands are smeared by 0.1 eV, and their lifetimes, which would smooth peaks and dips, are left out.", "A reflectance is a flat surface's at normal incidence, and the colour is that of its mirror reflection in daylight. They and ε are means over polarisations. The film is free-standing and has that mean ε, and the sunlight is AM1.5G. The sphere is far smaller than the wavelength, and a value for a range is a mean over photon energy.", "The lowest plasmon is taken as the first energy at which ε₁ rises through zero with an ε₂ under 2, or under 5 if that zero is sharp. The strongest peak of energy loss can lie far higher. Over 8 eV ε₁ often grazes zero, so the plasmon can be many eV wide, and another zero could have counted. Its energy hasn't been tested against measurement."], "values": {"unscreened_plasma_energy_of_free_electrons_eV": 5.79, "least_unscreened_plasma_energy_over_polarisations_eV": 4.55, "polarisation_of_plasmon_and_onset": "along a", "lowest_plasmon_eV": 18.1, "interband_onset_eV": null, "reflectance_percent": {"450 nm": 48, "550 nm": 51, "633 nm": 53, "650 nm": 54}, "permittivity_at_633_nm": {"ε1": -1.4, "ε2": 17}, "interband_ε2": {"0.5 eV": 46, "0.75 eV": 27, "1 eV": 17, "1.25 eV": 17, "1.5 eV": 19, "2 eV": 16, "3 eV": 12, "5 eV": 6.5}, "plasmonic_quality_−ε1/ε2_at_633_nm": 0.08, "colour_CIELAB": {"L*": 77, "a*": 0, "b*": 4, "C*": 4}, "sunlight_absorbed_by_an_opaque_piece_percent": 41, "daylight_through_a_10_nm_film_percent": 28, "width_of_hyperbolic_range_eV": 0.0, "absorption_of_a_small_sphere_in_water_um2_per_um3": {"400 to 700 nm": 16, "700 to 1350 nm": 6.6}, "mean_interband_ε2_from_800_to_2500_nm": 23}, "structure": {"cell": {"a": 3.353, "b": 4.06, "c": 4.119}, "sites": [["Ir", "1a", 0, 0, 0], ["Pt", "1g", 0, 0.5, 0.5], ["Zn", "1d", 0.5, 0, 0.5], ["Ga", "1f", 0.5, 0.5, 0]], "relaxed_in": "r²SCAN", "starting_structure": "a calculated one from the Alexandria database"}, "ground_state": {"method": "r²SCAN", "program": "dft", "energy_above_hull_meV_per_atom": 48, "magnetic_order": "none"}, "notes_on_the_results": {"notes": ["The free electrons' plasma energy is 5.79 eV (6.9 along a, 5.6 along b and 4.5 along c). The plasmon is given for light polarised along a, where the crystal conducts best. That polarisation's ε₁ first rises through zero at 4.72 eV, but with an ε₂ of 5.5 that is too damped to count as a plasmon. The lowest zero that is sharp, or has little loss, is the plasmon at 18.10 eV.", "Up to 8 eV, the mean ε₂ of the transitions between bands has a local peak of 9.6 at 6.6 eV. For light polarised along a, the ε₂ of the transitions between bands is already over 1 at 0.3 eV, the lowest energy that is looked at, so no onset is given. A clear window, in which it stays under 1 just above the plasmon, is looked for only where the plasmon lies under 5 eV.", "At 633 nm, by axis, ε is −10 + 19i along a, 1.4 + 15i along b and 4.6 + 17i along c. Depending on the polarisation, it reflects 65% along a, 48% along b and 47% along c, a contrast of 18 points.", "The absorption of a small sphere of it in water has no strong, clear peak between 0.5 and 5 eV, but rises to 51 μm² per μm³ by 5 eV. The sphere's plasmon needs ε₁ near −3.5 and a small ε₂.", "From 1.38 eV to 4.71 eV, ε₁ is negative for one polarisation and positive for another, and that is the widest of several such stretches. But to count as hyperbolic it has to be larger in size than ε₂ in both, and no such range is 0.05 eV wide. Within that stretch it comes nearest at 2.08 eV, where ε is −8.9 + 17i along a, 2.1 + 15i along b and 4.7 + 17i along c."]}, "run_times": {"this_property": ["r²SCAN single point with independent-particle optics (4 atoms, 1,024 k-points, 61 bands, k·p interpolation between the k-points): 49 s on 4 vCPUs (AMD EPYC)."]}}